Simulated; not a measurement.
{"formula": "MnAuZn", "space_group": "P-62m", "property": "magnetic moments under pressure", "method": {"name": "r²SCAN, from cells of slightly less and more volume with the shape and atoms relaxed, at 0 K", "program": "dft", "known_error": "In our tests of r²SCAN on three strongly magnetic metals, the net moment's fall with pressure was within 12% of the measured one in two of them, but three times too small in YFe₂, and in 29 crystals whose d ln m/d ln V was 1 or more, another meta-GGA found no magnetic order in half, and typically differed by a factor of two in the rest."}, "notes": ["r²SCAN can give V, Cr or Mn moments that are too large, or that the real metal lacks, and may then make it far too soft. In one test, on ten metals in which a third or more of the atoms were of those elements and had at least 1 μB, three bulk moduli were 24 to 43% below the measured ones, and the rest within 18%.", "The values leave out spin–orbit coupling.", "The remaining notes are on the crystal's structure and ground state.", "r²SCAN can give a metal moments that are too large, or that the real one lacks, and can choose the wrong order.", "r²SCAN's large moments on Mn made several metals' volumes over 5% too large in our tests."], "structure": {"cell": {"a": 7.394, "c": 3.024}, "sites": [["Mn", "3f", 0.3744, 0, 0], ["Au", "1a", 0, 0, 0], ["Au", "2d", "1/3", "2/3", 0.5], ["Zn", "3g", 0.7047, 0, 0.5]], "relaxed_in": "r²SCAN", "starting_structure": "a calculated one from the Alexandria database"}, "values": {"log_moment_slope_with_log_volume": 0.3, "hydrostatic_bulk_modulus_GPa": 109}, "ground_state": {"method": "r²SCAN", "program": "dft", "energy_above_hull_meV_per_atom": 22, "magnetic_order": "ferromagnetic"}, "notes_on_the_results": {"notes": ["With 2% less and more volume (steps of 0.02 in ln V), and the shape and atoms relaxed, in the same magnetic order, the pressure changes by +2.30 and −2.04 GPa, which is a bulk modulus of 109 GPa. Each 1% of volume changes a by 0.21% and c by 0.57%.", "The integral of the spin density's size, which is 1.55 μB per atom, changes by −0.60% when squeezed and by +0.59% when stretched, so d ln m/d ln V is 0.30. The net moment changes by −0.019 and +0.021 μB per formula unit."]}, "run_times": {"this_property": ["r²SCAN relaxation in a fixed cell, 7 runs (9 atoms, 784 k-points, spin-polarised): from 18 s to 52 s (both of those: 3 steps) on 16 vCPUs, summing to 3.9 min."]}}